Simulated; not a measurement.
{"material": "amorphous In₁₃Te₈₇", "family": "selector and phase-change alloys", "design": {"base": "Te", "second": "In", "second_percent": 13, "third": null, "third_percent": 0, "fourth": null, "fourth_percent": 0}, "nominal_atomic_percent": {"In": 13.0, "Te": 87.0}, "method": "One cell of this glass. A learned potential (a NEP) made a melt of about 100 atoms at 1400 K. The DFT code then cooled it on r²SCAN+rVV10's own forces, from 1200 to 300 K at 14 K/ps under 0.3 GPa, at Γ, with large-core PAW datasets, a cutoff of 300 eV, a smearing of 0.15 eV, steps of 12 fs and a loose convergence of the electrons. It then relaxed the atoms and the volume at 0 K, with its usual datasets. One cell's values scatter about the glass's. The load was chosen to bring six trial glasses near their measured densities when a learned potential cooled them. So fast a quench leaves more disorder than a real glass has, and the composition may really crystallise or unmix. The DFT code calculated the cells in r²SCAN+rVV10 at Γ, without spin. A cell counts as relaxed if no force is over 0.15 eV/Å. A learned potential proposes how the ions follow a strain or a field, and directions in which it slides are pinned. That can leave one cell's modulus a fifth too high. The moduli are Voigt's averages, an upper bound. Neighbours are counted within 0.4 Å of the sum of their covalent radii but not across four-membered rings, and their means are over the atoms. The mean bond length averages each kind of bond's median. The formation energy is from the elements' crystals, in the same build and at the same cutoff but on their own k-meshes, with no correction. The electrons' responses are plain r²SCAN's. ε∞ and the Born charges are by perturbation theory, on a shifted 2×2×2 mesh. The spectrum is the DFT code's, of independent electrons on a 2×2×2 mesh, with the empty bands raised by HSE06's shift. Tauc's line is fitted where α is 100,000 to 400,000 per cm. The index is at 1550 nm, from that spectrum alone. The index leaves out the defects' absorption, below the Tauc gap or under 0.25 eV in r²SCAN. From that cut up to the foot of the range of Tauc's fit, or to 0.2 eV above the cut if that is higher, ε₂ is capped by a curve of Tauc's form, (1 − cut/E)², which is scaled to meet the spectrum there, so that ε₂ falls to zero with no step. That shape is a choice. The cut, and the share of ε₂ that the cap keeps, are the whole glass's. A nearly gapless cell's index can be a fifth from the others'. In plain r²SCAN this cell's gap is 0.54 eV at Γ, but 0.38 eV on the spectrum's mesh, so a gap at Γ overstates its band gap.", "check_against_measurements": "None of these values has been checked against measurements.", "atoms_in_the_cell": {"In": 14, "Te": 90}, "density_g_per_cm3": 5.709, "youngs_modulus_gpa": null, "mean_coordination": 2.635, "mean_bond_length_angstrom": 2.839, "formation_energy_ev_per_atom": -0.034, "static_dielectric_constant": 29.725, "refractive_index": 4.557, "tauc_gap_ev": 0.58, "bulk_modulus_gpa": null, "shear_modulus_gpa": null, "electronic_dielectric_constant": 17.323, "hse06_gap_between_levels_at_gamma_ev": 0.821, "failures": [], "structure_relaxed_by_dft": {"cubic_cell_side_angstrom": 15.616, "positions_angstrom": {"In": [[9.77, 3.253, 4.364], [7.424, 0.033, 2.097], [10.246, 11.262, 13.513], [15.107, 15.562, 14.363], [10.368, 12.87, 3.595], [5.435, 3.687, 10.495], [6.026, 3.52, 6.94], [3.096, 13.359, 1.027], [4.253, 14.252, 4.45], [2.553, 6.012, 8.37], [13.036, 1.68, 1.967], [0.699, 4.663, 2.54], [7.503, 2.539, 14.148], [13.866, 14.679, 9.265]], "Te": [[8.443, 12.134, 15.514], [6.918, 3.576, 4.35], [1.124, 4.277, 6.715], [3.459, 0.928, 13.635], [1.409, 13.001, 12.833], [10.298, 1.985, 1.896], [0.748, 0.142, 3.563], [14.362, 5.894, 6.605], [3.1, 5.539, 3.867], [0.194, 15.357, 11.656], [7.427, 2.178, 9.123], [9.505, 4.021, 9.64], [11.491, 1.062, 13.63], [7.817, 9.566, 2.072], [8.456, 14.143, 9.753], [14.32, 6.63, 9.24], [10.01, 3.383, 13.12], [2.296, 6.604, 15.418], [14.769, 2.762, 3.941], [12.714, 9.724, 8.696], [0.095, 12.482, 8.777], [8.0, 7.673, 14.628], [1.114, 9.127, 10.664], [5.688, 13.309, 2.173], [9.704, 5.548, 7.361], [6.34, 2.351, 1.071], [14.362, 6.719, 2.598], [5.256, 9.969, 14.907], [11.051, 5.742, 4.174], [9.438, 9.346, 6.099], [5.341, 13.11, 6.855], [8.523, 5.57, 0.727], [10.838, 11.782, 9.211], [6.762, 12.175, 10.674], [12.379, 12.789, 12.281], [8.139, 6.168, 12.239], [15.235, 10.428, 5.213], [3.93, 14.288, 9.028], [4.024, 14.006, 12.78], [2.661, 11.028, 15.127], [1.495, 3.973, 15.569], [14.649, 7.284, 13.327], [1.839, 12.988, 3.544], [12.034, 1.242, 10.152], [4.307, 8.219, 12.961], [11.5, 9.451, 15.327], [14.307, 10.752, 11.392], [2.897, 11.307, 10.045], [10.607, 7.629, 11.186], [1.409, 8.253, 4.602], [11.227, 5.857, 1.421], [5.708, 4.52, 13.126], [9.347, 14.72, 12.351], [5.799, 8.39, 5.583], [13.961, 14.592, 2.235], [1.703, 3.513, 11.831], [5.379, 5.815, 8.549], [11.682, 13.832, 7.558], [7.206, 7.176, 3.491], [3.557, 1.376, 4.125], [2.111, 6.187, 11.203], [12.541, 2.381, 7.636], [3.427, 10.691, 7.233], [12.245, 9.337, 5.994], [12.828, 13.675, 4.769], [10.385, 10.018, 3.076], [6.996, 15.461, 13.526], [7.563, 0.192, 4.958], [3.551, 2.019, 6.882], [14.433, 2.68, 10.94], [8.933, 7.969, 8.537], [15.127, 0.857, 7.464], [1.388, 8.583, 7.674], [3.268, 1.918, 10.136], [13.751, 2.425, 14.9], [11.793, 7.195, 13.877], [14.962, 9.821, 14.136], [1.953, 0.329, 0.333], [1.559, 14.402, 7.38], [12.718, 5.033, 10.827], [0.23, 8.779, 1.435], [3.849, 9.744, 4.195], [13.413, 13.381, 14.92], [8.319, 13.135, 5.46], [10.269, 1.282, 6.302], [14.274, 10.761, 2.637], [9.766, 14.303, 1.12], [5.035, 9.362, 10.593], [4.445, 6.59, 1.62], [8.662, 10.165, 11.433]]}}, "notes_on_the_results": {"why_null": "Values of youngs_modulus_gpa, bulk_modulus_gpa and shear_modulus_gpa that aren't known to be sound are left out."}, "run_times": ["melt and quench on a learned NEP in LAMMPS, and an anneal on PET-MAD-S 1.6, of which only 4 hot melts are used here, 6 runs (97 to 104 atoms): 841 to 1,400 s each on 4 vCPUs (AMD EPYC).", "r²SCAN+rVV10 dynamics in the DFT code, for one of a quench's four stages, 16 runs (97 to 104 atoms): 155 to 255 s each on one H100.", "r²SCAN+rVV10 relaxation, 4 runs (97 to 104 atoms): 168 to 450 s each on 8 vCPUs (Intel Xeon).", "r²SCAN optical spectrum and HSE06 levels in the DFT code, 4 runs (97 to 104 atoms): 177 to 424 s each on 16 vCPUs (AMD EPYC, Intel Xeon).", "r²SCAN+rVV10 elastic constants in the DFT code, with the ions' moves proposed by the learned potential PET-MAD-S 1.6, 4 runs (97 to 104 atoms): 208 to 640 s each on 16 vCPUs (AMD EPYC, Intel Xeon).", "r²SCAN response to a field in the DFT code, 2 runs (97 to 104 atoms): 25 to 37 s each on one H100.", "r²SCAN+rVV10 force constants in the DFT code, along moves proposed by the learned potential PET-MAD-S 1.6, 2 runs (97 to 104 atoms): 180 to 233 s each on 16 vCPUs (AMD EPYC)."]}